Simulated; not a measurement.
{"formula": "C28H30N4O14S2", "space_group": "P-1", "property": "electric field gradients and quadrupole couplings", "method": {"name": "r²SCAN+rVV10", "program": "dft", "known_error": "In our tests on 74 crystals, 83 quadrupole couplings of various elements lay typically 10% from the measured ones, and within 25% four times in five, though small ones can be far off."}, "notes": ["The gradients are for atoms at rest. Vzz is the tensor's principal value of largest size. A coupling is the size of eQVzz/h, for the isotope's tabulated quadrupole moment Q (Stone, IAEA, INDC(NDS)-0833, 2021). A site's number counts its element's sites in the structure's order.", "Our tests had no ²H, and no ¹⁴N in a molecule. Where water or a CH₃, NH₃ or NH₄ group turns, a measured coupling is an average, and can be far smaller.", "The remaining notes are on the crystal's structure and ground state.", "In a crystal of molecules, the gap in r²SCAN+rVV10 was typically 35 to 45% narrower than by G₀W₀ in our tests."], "caution": "Some of these results are doubtful; see the notes after them.", "structure": {"cell": {"a": 7.889, "b": 8.509, "c": 11.006, "alpha": 91.3, "beta": 100.15, "gamma": 92.06}, "sites": [["C", "2i", -0.0105, 0.2337, 0.023], ["C", "2i", 0.0453, 0.5234, 0.3845], ["C", "2i", 0.0565, 0.3695, 0.5671], ["C", "2i", 0.1099, 0.6861, 0.812], ["C", "2i", 0.0893, 0.5452, 0.2584], ["C", "2i", 0.0867, 0.3628, 0.0724], ["C", "2i", 0.1015, 0.3929, 0.4524], ["C", "2i", 0.2528, 0.0173, 0.2636], ["C", "2i", 0.2607, 0.956, 0.3814], ["C", "2i", 0.3609, 0.9653, 0.187], ["C", "2i", 0.3807, 0.8402, 0.4212], ["C", "2i", 0.3893, 0.7798, 0.5461], ["C", "2i", 0.4787, 0.8494, 0.2258], ["C", "2i", 0.4892, 0.7878, 0.342], ["H", "2i", 0.0005, 0.1591, 0.9447], ["H", "2i", 0.0326, 0.6512, 0.2179], ["H", "2i", 0.1008, 0.2679, 0.6195], ["H", "2i", 0.1778, 0.9531, 0.5309], ["H", "2i", 0.1837, 0.6841, 0.7383], ["H", "2i", 0.2137, 0.8903, 0.9074], ["H", "2i", 0.1609, 0.1066, 0.235], ["H", "2i", 0.1805, 0.3085, 0.4161], ["H", "2i", 0.1955, 0.4227, 0.0447], ["H", "2i", 0.2282, 0.5522, 0.2604], ["H", "2i", 0.357, 1.0158, 0.097], ["H", "2i", 0.4507, 0.5054, 0.8145], ["H", "2i", 0.4197, 0.3013, 0.6269], ["H", "2i", 0.5068, 0.6463, 0.669], ["H", "2i", 0.527, 0.6691, 0.8681], ["O", "2i", 0.1545, 0.011, 0.4522], ["O", "2i", 0.2456, 0.085, 0.8665], ["O", "2i", 0.2931, 0.8268, 0.6158], ["O", "2i", 0.312, 0.3584, 0.8341], ["O", "2i", 0.5051, 0.6752, 0.5787], ["O", "2i", 0.5086, 0.7816, 0.0016], ["O", "2i", 0.5308, 0.5922, 0.8012], ["N", "2i", 0.0228, 0.4103, 0.1754], ["N", "2i", 0.1313, 0.7931, 0.9035], ["S", "2i", 0.3828, 0.2078, 0.8759]], "relaxed_in": "r²SCAN+rVV10", "starting_structure": "a measured one from the Crystallography Open Database"}, "values": {"sites": {"C1": {"Vzz_1e21_V_per_m2": -2.5, "asymmetry": 0.35}, "C2": {"Vzz_1e21_V_per_m2": 2.24, "asymmetry": 0.8}, "C3": {"Vzz_1e21_V_per_m2": 3.07, "asymmetry": 0.12}, "C4": {"Vzz_1e21_V_per_m2": -2.44, "asymmetry": 0.12}, "C5": {"Vzz_1e21_V_per_m2": 4.07, "asymmetry": 0.26}, "C6": {"Vzz_1e21_V_per_m2": -2.65, "asymmetry": 0.41}, "C7": {"Vzz_1e21_V_per_m2": 3.02, "asymmetry": 0.06}, "C8": {"Vzz_1e21_V_per_m2": 2.03, "asymmetry": 0.34}, "C9": {"Vzz_1e21_V_per_m2": -3.53, "asymmetry": 0.49}, "C10": {"Vzz_1e21_V_per_m2": 3.61, "asymmetry": 0.19}, "C11": {"Vzz_1e21_V_per_m2": 0.99, "asymmetry": 0.88}, "C12": {"Vzz_1e21_V_per_m2": 3.5, "asymmetry": 0.72}, "C13": {"Vzz_1e21_V_per_m2": -1.69, "asymmetry": 0.18}, "C14": {"Vzz_1e21_V_per_m2": 3.34, "asymmetry": 0.18}, "H1": {"Vzz_1e21_V_per_m2": 2.89, "asymmetry": 0.09, "isotope": "2H", "quadrupole_coupling_size_MHz": 0.2, "highest_NQR_line_MHz": 0.154}, "H2": {"Vzz_1e21_V_per_m2": 2.69, "asymmetry": 0.07, "isotope": "2H", "quadrupole_coupling_size_MHz": 0.186, "highest_NQR_line_MHz": 0.143}, "H3": {"Vzz_1e21_V_per_m2": 2.85, "asymmetry": 0.07, "isotope": "2H", "quadrupole_coupling_size_MHz": 0.197, "highest_NQR_line_MHz": 0.151}, "H4": {"Vzz_1e21_V_per_m2": 2.72, "asymmetry": 0.17, "isotope": "2H", "quadrupole_coupling_size_MHz": 0.188, "highest_NQR_line_MHz": 0.149}, "H5": {"Vzz_1e21_V_per_m2": 2.71, "asymmetry": 0.1, "isotope": "2H", "quadrupole_coupling_size_MHz": 0.187, "highest_NQR_line_MHz": 0.145}, "H6": {"Vzz_1e21_V_per_m2": 2.76, "asymmetry": 0.17, "isotope": "2H", "quadrupole_coupling_size_MHz": 0.191, "highest_NQR_line_MHz": 0.151}, "H7": {"Vzz_1e21_V_per_m2": 2.94, "asymmetry": 0.07, "isotope": "2H", "quadrupole_coupling_size_MHz": 0.203, "highest_NQR_line_MHz": 0.156}, "H8": {"Vzz_1e21_V_per_m2": 2.86, "asymmetry": 0.07, "isotope": "2H", "quadrupole_coupling_size_MHz": 0.198, "highest_NQR_line_MHz": 0.152}, "H9": {"Vzz_1e21_V_per_m2": 2.92, "asymmetry": 0.09, "isotope": "2H", "quadrupole_coupling_size_MHz": 0.202, "highest_NQR_line_MHz": 0.156}, "H10": {"Vzz_1e21_V_per_m2": 2.63, "asymmetry": 0.06, "isotope": "2H", "quadrupole_coupling_size_MHz": 0.182, "highest_NQR_line_MHz": 0.139}, "H11": {"Vzz_1e21_V_per_m2": 2.76, "asymmetry": 0.05, "isotope": "2H", "quadrupole_coupling_size_MHz": 0.191, "highest_NQR_line_MHz": 0.146}, "H12": {"Vzz_1e21_V_per_m2": 3.18, "asymmetry": 0.12, "isotope": "2H", "quadrupole_coupling_size_MHz": 0.219, "highest_NQR_line_MHz": 0.171}, "H13": {"Vzz_1e21_V_per_m2": 2.82, "asymmetry": 0.04, "isotope": "2H", "quadrupole_coupling_size_MHz": 0.195, "highest_NQR_line_MHz": 0.148}, "H14": {"Vzz_1e21_V_per_m2": 1.89, "asymmetry": 0.13, "isotope": "2H", "quadrupole_coupling_size_MHz": 0.131, "highest_NQR_line_MHz": 0.102}, "H15": {"Vzz_1e21_V_per_m2": 3.48, "asymmetry": 0.11, "isotope": "2H", "quadrupole_coupling_size_MHz": 0.24, "highest_NQR_line_MHz": 0.187}, "O1": {"Vzz_1e21_V_per_m2": 13.5, "asymmetry": 0.46, "isotope": "17O", "quadrupole_coupling_size_MHz": 8.36, "highest_NQR_line_MHz": 2.42}, "O2": {"Vzz_1e21_V_per_m2": 12.4, "asymmetry": 0.08, "isotope": "17O", "quadrupole_coupling_size_MHz": 7.69, "highest_NQR_line_MHz": 2.3}, "O3": {"Vzz_1e21_V_per_m2": -12.9, "asymmetry": 0.38, "isotope": "17O", "quadrupole_coupling_size_MHz": 8.0, "highest_NQR_line_MHz": 2.34}, "O4": {"Vzz_1e21_V_per_m2": 12.4, "asymmetry": 0.16, "isotope": "17O", "quadrupole_coupling_size_MHz": 7.67, "highest_NQR_line_MHz": 2.29}, "O5": {"Vzz_1e21_V_per_m2": 12.3, "asymmetry": 0.11, "isotope": "17O", "quadrupole_coupling_size_MHz": 7.63, "highest_NQR_line_MHz": 2.28}, "O6": {"Vzz_1e21_V_per_m2": 12.4, "asymmetry": 0.16, "isotope": "17O", "quadrupole_coupling_size_MHz": 7.66, "highest_NQR_line_MHz": 2.29}, "O7": {"Vzz_1e21_V_per_m2": -12.7, "asymmetry": 0.77, "isotope": "17O", "quadrupole_coupling_size_MHz": 7.85, "highest_NQR_line_MHz": 2.16}, "N1": {"Vzz_1e21_V_per_m2": -4.15, "asymmetry": 0.02, "Vzz_axis": "at 89° to its shortest bond (to C)", "isotope": "14N", "quadrupole_coupling_size_MHz": 2.05, "highest_NQR_line_MHz": 1.55}, "N2": {"Vzz_1e21_V_per_m2": 3.0, "asymmetry": 0.91, "Vzz_axis": "at 87° to the line to its nearest atom, an H", "isotope": "14N", "quadrupole_coupling_size_MHz": 1.48, "highest_NQR_line_MHz": 1.45}, "S": {"Vzz_1e21_V_per_m2": -1.07, "asymmetry": 0.25, "isotope": "33S", "quadrupole_coupling_size_MHz": 1.79, "highest_NQR_line_MHz": 0.905}}}, "ground_state": {"method": "r²SCAN+rVV10", "program": "dft", "energy_above_hull_meV_per_atom": 189, "magnetic_order": "none"}, "notes_on_the_results": {"notes": ["By Löwdin's projections, N1's p orbital along the axis of Vzz holds 1.43 electrons, and the two across it 1.20 each on average; N2's p orbital along the axis of Vzz holds 1.18 electrons, and the two across it 1.38 each on average. These counts move charge from anions to cations, so they compare only between sites with like neighbours, and to about 0.03 electron. In our tests such counts followed large changes of a gradient, but not always those of about 10%.", "Where the asymmetry is near 1, Vzz's sign and axis say little.", "The remaining notes are on the crystal's structure and ground state.", "The crystal's relaxation moved far from the starting structure.", "Its volume ends 7% smaller than in the measured structure from which it began. The calculation leaves out thermal and zero-point expansion."]}, "run_times": {"this_property": ["r²SCAN+rVV10 single point with electric field gradients (78 atoms, 60 k-points): 52 s on 16 vCPUs (Intel Xeon).", "r²SCAN+rVV10 single point (78 atoms, 60 k-points): 64 s on 16 vCPUs (Intel Xeon).", "Together these used 31 vCPU-minutes."]}}